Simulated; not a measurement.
{"formula": "AgAlGeSe4", "space_group": "I-4", "property": "large polarons", "method": {"name": "r²SCAN+rVV10, by Fröhlich's model and Feynman's solution of it, from the band masses, the Born charges and the vibrations at Γ, with the response to a field in r²SCAN", "program": "dft", "known_error": "In our tests on six simple semiconductors and halides, the electrons' coupling lay within 20% of the value that follows from measurements in five (listed by Devreese, arXiv:cond-mat/0004497) and was half of it in CuCl (whose measured phonon we took from memory), and holes, edges of d or f bands and compounds of Pb, Bi or Po weren't tested."}, "notes": ["Spin–orbit coupling is left out. Where an edge is made of the levels of Se, other than s levels, it can change that carrier's mass severalfold, and the other values change with the mass.", "Masses are in electron masses, at the polar phonons' energy from each band edge, and α is the Fröhlich coupling. The model leaves out short-range forces, which can trap a carrier whatever its α.", "Here k is in the reciprocal vectors of the cell that is given.", "The remaining notes are on the crystal's structure and ground state.", "r²SCAN+rVV10 puts Cu's and Ag's filled d levels too high, so such a compound's gap is typically 0.6 to 1.1 eV too narrow, and can close."], "structure": {"cell": {"a": 5.79, "c": 10.365}, "sites": [["Ag", "2a", 0, 0, 0], ["Al", "2c", 0, 0.5, 0.25], ["Ge", "2b", 0, 0, 0.5], ["Se", "8g", 0.223, 0.2377, 0.6389]], "relaxed_in": "r²SCAN+rVV10", "starting_structure": "a calculated one, made by putting other elements into a structure from the Materials Project or the Crystallography Open Database and relaxing it with the learned potential PET-OMat"}, "values": {"electron_frohlich_coupling": 0.583, "electron_polaron_binding_meV": 17, "electron_polaron_mass_m_e": 0.63, "hole_frohlich_coupling": 0.906, "hole_polaron_binding_meV": 27, "hole_polaron_mass_m_e": 1.5, "mean_longitudinal_polar_phonon_meV": 30}, "ground_state": {"method": "r²SCAN+rVV10", "program": "dft", "energy_above_hull_meV_per_atom": 0, "magnetic_order": "none"}, "notes_on_the_results": {"notes": ["ε∞ is 7.11 and ε₀ is 9.43, and 1/ε∞ − 1/ε₀, as a mean over directions, is 0.0345. The longitudinal polar modes that screen most lie between 14 and 47 meV. One mean stands for them only roughly.", "Electrons, at the zone-boundary point k = (0, 0, 1): the conductivity mass is 0.56, and α uses ⟨√m⟩² = 0.58. Summed over the polar modes, α is 0.58, and with a mean phonon of 30 meV the length √(ħ/2mω) is 14.9 Å. The polaron is bound by 17.3 meV, and its mass is 0.63. Another valley at Γ, 0.05 eV further from the gap, is left out.", "Holes, at a point near k = (0.04, 0.65, 0): the conductivity mass is 1.3, and α uses ⟨√m⟩² = 1.4. Summed over the polar modes, α is 0.91, and with a mean phonon of 30 meV the length √(ħ/2mω) is 9.7 Å. The polaron is bound by 27.2 meV, and its mass is 1.5. Another valley at Γ, 0.10 eV further from the gap, is left out."]}, "run_times": {"this_property": ["r²SCAN+rVV10 finite-difference Γ-point phonons with their ground state (7 atoms, 5×5×5 k-mesh): 47 s on 16 vCPUs (AMD EPYC).", "r²SCAN DFPT permittivity and Born charges with their ground state (7 atoms, 5×5×5 k-mesh, further k-points of its own for the field's response): 2.6 min on 4 vCPUs (Intel Xeon Platinum 8488C).", "r²SCAN+rVV10 single point with band energies, 4 runs (7 atoms, 4×4×4 k-mesh): from 5 s (bands at 1 k-point) to 11 s (bands at 49 k-points) on 4 vCPUs (AMD EPYC), summing to 29 s.", "r²SCAN+rVV10 single point with band energies (7 atoms, 4×4×4 k-mesh, bands at 197 k-points): 9 s on 16 vCPUs (AMD EPYC).", "Together these used 27 vCPU-minutes."]}}